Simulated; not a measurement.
{"material": "amorphous TiO₂", "defect": "O vacancy", "method": "These results are calculated by density functional theory, in the hybrid HSE06 unless a key names another functional. The film is modelled by 6 periodic cells, with no surface, which were chosen from 8 for a low energy and a wide gap. First the learned potential PET-MAD-S 1.6 quenched them from the melt at about 50 K/ps, with springs to keep hot anions from pairing. r²SCAN then aged each by keeping whichever of over 100 local disturbances lowered it, and r²SCAN+rVV10 relaxed it to zero stress. Plain r²SCAN then relaxed its atoms once more. Each site is a random O atom of a cell. The film only relaxes about the defect, and isn't melted or annealed with it. The search can move the defect by a bond or more, and to another place at each charge. Our plane-wave PAW DFT code relaxed each charge at fixed volume and spin, first in r²SCAN (500 eV) from distorted starts and from the neighbouring charges' structures, and then in HSE06 (450 eV) from the best of those, at Γ. Spin–orbit coupling and zero-point motion are left out. Charged cells have Kumagai and Oba's correction, and vertical levels that of Gake et al., both in our own code, with the film's dielectric constants from perturbation theory in r²SCAN, at Γ in one to three of its cells.", "known_error": "In our tests, mostly on vacancies, H and main-group guests in oxides and nitrides, a site's thermodynamic level in HSE06 moved by 0.05 eV in VASP at the same structures (root mean square), by 0.2 in a cell four times as large, and by 0.2 with 60% more starts, which moved a mean of six sites by 0.1. Most hardly moved, and a few by 1 eV or more. Those starts moved HSE06's vertical levels by 0.4 eV, and formation energies in both HSE06 and r²SCAN by 0.2, apart from two sites in Si₃N₄. Where we compared them, HSE06's gaps of such cells lay from about 1.5 eV under measured ones (SiO₂ and AlN) to about 1 over (Nb₂O₅), so whether a level near an edge is in a real film's gap isn't settled.", "check_against_measurements": "In HSE06, eleven vertical levels in amorphous oxides were 0.9 eV from measured absorption, photoemission and detrapping energies (root mean square), which misses our bar of 0.6, though an absorption also has the attraction that these leave out. The error in a change was 1.2 eV, against 2.1 for predicting none. HSE06's thermodynamic levels in two silicate glasses failed against redox potentials in melts: under 80% of pairs were in order, and changes were worse than predicting none. A melt compensates each charge and these cells don't, and the errors follow the defect's charge, by about 1 eV for each unit.", "definitions": "A level is the Fermi level at which two relaxed charges are equal in energy, whatever barrier lies between them. A vertical level keeps the atoms of its first charge, and has no attraction between electron and hole. Each method's edges are its own highest filled and lowest empty levels of the same cell with nothing added. They can be tail states, and they and the film's own traps can lie on the miscoordinated atoms that a fast quench leaves. U is the level at which a charge gains an electron less that at which it loses one. It is given only at sites where every carrier is on or beside the defect, so its mean needn't be the difference of the mean levels. A carrier counts as spread if under about half of it lies in a sphere of 15 atoms' volume. So small a cell can't hold a shallow, hydrogen-like state. A state with no unpaired electron is spin-restricted. Each method has its own state of each charge, which is the lowest that it found, except that one with a spread carrier has to be 0.7 eV lower to count, and one with a carrier trapped elsewhere 0.5 eV. Charges that weren't tried can be lower, as the film itself can trap further carriers. A bond is any contact within 0.45 Å of the covalent radii's sum that no third atom bridges at over 80°. Formation energies have the Fermi level at the method's own valence edge, and exchange atoms with O₂ molecules. They leave out what the glass itself gained, where undoing the defect shows a gain. That as first relaxed is of the vacancy where it was made, with no search. An atom's spin or share is that in its Voronoi cell.", "charges_tried": ["+2", "+1", "0", "−1", "−2"], "site": "6 of 12", "place_angstrom": [4.61, 10.17, 10.16], "bonds_of_the_O_that_was_there_in_r2scan": "Ti at 1.84, Ti at 2.00, Ti at 2.08 Å", "the_host_cells_atoms_by_number_of_bonds_in_r2scan": {"O": {"2": 15, "3": 45, "4": 12}, "Ti": {"5": 8, "6": 23, "7": 5}}, "structure_before_relaxing_made_from_the_r2scan_host": {"lattice_angstrom": [[10.582, -0.169, -0.152], [-0.168, 10.951, 0.12], [-0.153, 0.122, 10.548]], "positions_angstrom": {"O1": [-0.01, 3.15, 8.22], "O2": [9.37, 5.27, 8.88], "O3": [4.66, -0.02, 1.69], "O4": [3.52, 3.83, 6.7], "O5": [1.16, 2.45, 2.52], "O6": [7.96, 3.39, 7.78], "O7": [9.93, 7.89, 6.51], "O8": [0.43, 7.26, 8.75], "O9": [1.83, 9.92, 9.15], "O10": [1.32, 9.81, 6.56], "O11": [5.74, 5.97, 4.16], "O12": [5.62, 3.78, 8.56], "O13": [8.03, 3.57, 0.27], "O14": [0.67, 0.61, 4.63], "O15": [9.16, 1.46, 3.09], "O16": [7.42, 1.65, 5.21], "O17": [1.47, 5.74, 0.22], "O18": [4.72, 2.76, 0.78], "O19": [10.18, -0.33, 0.87], "O20": [1.76, 2.77, 5.14], "O21": [5.36, 8.09, 8.54], "O22": [0.26, 4.29, 3.61], "O23": [9.64, 9.71, 8.53], "O24": [5.68, 10.99, 4.35], "O25": [4.63, 3.5, 3.89], "O26": [6.1, 4.71, 1.46], "O27": [6.47, 1.17, 0.17], "O28": [2.71, 4.11, 1.88], "O29": [10.23, 8.82, 3.35], "O30": [8.55, 1.42, 9.38], "O31": [7.33, 10.29, 2.22], "O32": [3.77, 10.02, 7.43], "O33": [6.11, 7.77, 0.71], "O34": [7.59, 6.44, 2.45], "O35": [2.42, 8.8, 2.45], "O36": [0.41, 1.0, 9.59], "O37": [1.6, 11.02, 2.26], "O38": [7.51, 7.66, 5.13], "O39": [1.88, 4.78, 8.23], "O40": [8.64, 7.13, 0.03], "O41": [3.81, 5.35, 9.89], "O42": [2.73, 7.62, 7.74], "O43": [9.64, 6.5, 4.27], "O44": [8.19, 5.31, 6.35], "O45": [0.36, 5.3, 6.32], "O46": [4.0, 1.53, 8.75], "O47": [7.36, 9.68, 10.12], "O48": [9.75, 5.23, 1.09], "O49": [1.84, 1.57, 7.21], "O50": [6.51, 9.68, 6.74], "O51": [2.88, 5.04, 4.55], "O52": [3.11, 10.13, 4.9], "O53": [6.7, 5.86, 9.69], "O54": [5.56, 5.92, 6.8], "O55": [6.58, 1.99, 2.82], "O56": [8.51, 10.13, 4.84], "O57": [3.34, 1.38, 3.77], "O58": [4.65, 8.32, 5.73], "O59": [1.79, 7.45, 5.09], "O60": [7.66, 7.31, 7.89], "O61": [5.93, 3.48, 5.94], "O62": [0.57, 8.12, 0.8], "O63": [5.29, 8.68, 2.81], "O64": [2.96, 7.82, 10.3], "O65": [0.15, 3.09, 0.41], "O66": [2.66, 1.29, 0.13], "O67": [7.97, 4.11, 4.16], "O68": [9.87, 2.75, 5.64], "O69": [4.68, 1.25, 6.09], "O70": [1.31, 6.26, 2.64], "O71": [4.0, 6.35, 1.9], "Ti72": [6.78, 5.05, 8.0], "Ti73": [7.83, 5.43, 0.76], "Ti74": [2.17, 0.76, 5.47], "Ti75": [6.95, 7.91, 9.56], "Ti76": [10.16, 6.58, 10.28], "Ti77": [2.37, 7.3, 1.41], "Ti78": [5.65, 1.98, 4.56], "Ti79": [6.58, 2.72, 1.18], "Ti80": [0.74, 4.36, 1.75], "Ti81": [4.63, 4.91, 5.28], "Ti82": [11.09, 9.3, 1.92], "Ti83": [7.84, 5.87, 4.22], "Ti84": [0.95, 1.36, 0.87], "Ti85": [4.27, 4.63, 0.94], "Ti86": [-0.04, 2.32, 4.13], "Ti87": [3.79, 9.01, 8.99], "Ti88": [0.86, 6.01, 4.39], "Ti89": [5.02, 10.27, 5.98], "Ti90": [7.78, 0.33, 3.63], "Ti91": [4.69, 2.73, 7.41], "Ti92": [8.13, 3.26, 5.85], "Ti93": [9.2, 3.14, 9.23], "Ti94": [3.24, 10.59, 3.04], "Ti95": [9.7, 6.07, 7.18], "Ti96": [6.29, 7.83, 6.63], "Ti97": [2.78, 3.29, 3.62], "Ti98": [9.21, 8.47, 4.88], "Ti99": [4.68, 1.02, -0.04], "Ti100": [2.35, 6.23, 9.11], "Ti101": [1.21, 3.59, 6.98], "Ti102": [0.48, 9.05, 8.02], "Ti103": [9.09, -0.21, 9.76], "Ti104": [2.06, 0.79, 8.9], "Ti105": [2.75, 8.54, 6.1], "Ti106": [5.65, 6.99, 2.47], "Ti107": [5.99, 9.63, 1.24]}}, "gap_in_hse06_ev": 4.19, "gap_in_r2scan_ev": 2.93, "levels": [{"charges": "+2/+1", "above_valence_edge_in_hse06_ev": 3.29, "below_conduction_edge_in_hse06_ev": 0.89, "above_valence_edge_in_r2scan_ev": 2.53}, {"charges": "+1/0", "above_valence_edge_in_hse06_ev": 3.42, "below_conduction_edge_in_hse06_ev": 0.76, "above_valence_edge_in_r2scan_ev": 2.85}, {"charges": "0/−1", "above_valence_edge_in_hse06_ev": 3.47, "below_conduction_edge_in_hse06_ev": 0.71, "above_valence_edge_in_r2scan_ev": 2.83, "notes_on_hse06": ["Here a carrier lies mainly on the film's atoms beyond the defect's first neighbours at charge −1, in a trap that the film has anyway or that the defect made, or the defect has moved."]}, {"charges": "−1/−2", "above_valence_edge_in_hse06_ev": 3.72, "below_conduction_edge_in_hse06_ev": 0.46, "above_valence_edge_in_r2scan_ev": 2.96, "notes_on_hse06": ["Here a carrier lies mainly on the film's atoms beyond the defect's first neighbours at charge −1 and −2, in a trap that the film has anyway or that the defect made, or the defect has moved."]}], "vertical_levels": [{"from_charge": "+1", "to_charge": "+2", "above_valence_edge_in_hse06_ev": 2.11, "below_conduction_edge_in_hse06_ev": 2.07}, {"from_charge": "0", "to_charge": "+1", "above_valence_edge_in_hse06_ev": 2.28, "below_conduction_edge_in_hse06_ev": 1.91}], "u_by_charge_in_hse06_ev": {"+1": 0.13}, "neutral_formation_energy_as_first_relaxed_in_hse06_ev": 5.06, "neutral_formation_energy_as_first_relaxed_in_r2scan_ev": 4.8, "states_in_hse06": [{"charge": "+2", "unpaired_electrons": 0, "lowest_of_the_charges_tried_at_fermi_levels": "below 3.29 eV", "formation_energy_in_hse06_ev": -2.47, "formation_energy_in_r2scan_ev": -0.62, "correction_included_in_hse06_ev": 0.11, "O_atoms_that_moved_over_1.2_angstrom_and_may_have_moved_the_defect": 2, "other_minima": [{"uncorrected_energy_over_this_in_hse06_ev": 0.13, "unpaired_electrons": 0}], "unpaired_electrons_tried_in_either_method": [0], "starts": {"HSE06": 3, "r²SCAN": 9}, "largest_force_ev_per_angstrom": 0.026, "relaxed_positions_of_atoms_that_moved_over_0.15_angstrom": {"O3": [4.61, -0.84, -0.16], "O4": [3.46, 3.69, 6.65], "O5": [1.24, 2.37, 2.37], "O11": [5.58, 6.01, 4.1], "O14": [0.4, 0.58, 4.92], "O15": [9.35, 1.44, 3.08], "O16": [7.69, 1.75, 5.26], "O18": [4.79, 2.81, 0.64], "O20": [2.29, 2.1, 4.55], "O21": [5.3, 8.19, 8.69], "O24": [5.89, 11.09, 4.44], "O25": [4.59, 3.3, 3.9], "O26": [6.17, 4.56, 1.5], "O27": [6.3, 0.9, 0.44], "O28": [2.85, 4.02, 1.85], "O33": [6.12, 7.94, 0.82], "O34": [7.41, 6.48, 2.44], "O35": [2.28, 8.65, 2.46], "O37": [1.56, 10.88, 2.21], "O51": [2.89, 5.25, 4.78], "O52": [3.08, 10.27, 4.75], "O55": [6.76, 2.07, 2.85], "O57": [3.99, 0.96, 2.38], "O63": [4.88, 9.07, 2.67], "O68": [10.19, 2.84, 5.61], "O69": [4.88, 1.28, 6.1], "O70": [1.41, 6.12, 2.64], "Ti74": [1.94, 0.52, 5.6], "Ti77": [2.27, 7.21, 1.34], "Ti78": [5.93, 2.06, 4.65], "Ti84": [0.83, 1.27, 0.84], "Ti86": [0.16, 2.27, 4.06], "Ti88": [1.25, 5.89, 4.47], "Ti90": [7.93, 0.31, 3.69], "Ti92": [8.41, 3.33, 5.87], "Ti94": [3.33, 10.15, 2.94], "Ti97": [3.16, 2.5, 3.0], "Ti99": [4.48, 1.09, -0.04], "Ti106": [5.53, 7.3, 2.5], "Ti107": [6.29, 9.88, 0.96]}}, {"charge": "+1", "unpaired_electrons": 1, "carriers": "on or beside the defect", "lowest_of_the_charges_tried_at_fermi_levels": "above 3.29 eV and below 3.42 eV", "formation_energy_in_hse06_ev": 0.82, "formation_energy_in_r2scan_ev": 1.91, "correction_included_in_hse06_ev": 0.03, "O_atoms_that_moved_over_1.2_angstrom_and_may_have_moved_the_defect": 2, "atoms_with_most_spin": [{"atom": "Ti94", "spin": 0.84, "from_where_the_vacancy_was_made_angstrom": 3.6, "bonds": "O at 1.94, O at 1.94, O at 1.99, O at 2.07, O at 2.14 Å"}], "other_minima": [{"uncorrected_energy_over_this_in_hse06_ev": -0.17, "unpaired_electrons": 1, "carriers": "some trapped elsewhere in the film"}, {"uncorrected_energy_over_this_in_hse06_ev": -0.11, "unpaired_electrons": 1, "carriers": "some trapped elsewhere in the film"}, {"uncorrected_energy_over_this_in_hse06_ev": 0.12, "unpaired_electrons": 1}, {"uncorrected_energy_over_this_in_hse06_ev": 0.3, "unpaired_electrons": 1, "carriers": "some trapped elsewhere in the film"}], "unpaired_electrons_tried_in_either_method": [1], "starts": {"HSE06": 6, "r²SCAN": 22}, "largest_force_ev_per_angstrom": 0.027, "relaxed_positions_of_atoms_that_moved_over_0.15_angstrom": {"O3": [4.58, -0.86, -0.1], "O5": [1.22, 2.38, 2.38], "O14": [0.43, 0.55, 4.86], "O15": [9.33, 1.43, 3.09], "O16": [7.67, 1.73, 5.25], "O18": [4.82, 2.83, 0.56], "O19": [10.08, -0.42, 0.78], "O20": [2.25, 2.17, 4.61], "O21": [5.3, 8.2, 8.67], "O24": [5.85, 11.09, 4.4], "O25": [4.59, 3.34, 3.93], "O27": [6.28, 0.87, 0.48], "O28": [2.84, 4.02, 1.81], "O35": [2.31, 8.65, 2.4], "O37": [1.5, 10.91, 2.2], "O51": [2.89, 5.26, 4.79], "O52": [3.12, 10.3, 4.87], "O55": [6.75, 2.09, 2.85], "O57": [3.95, 1.09, 2.4], "O63": [5.02, 8.95, 2.68], "O68": [10.17, 2.82, 5.62], "O69": [4.88, 1.29, 6.1], "O70": [1.4, 6.12, 2.64], "Ti74": [1.96, 0.53, 5.59], "Ti78": [5.92, 2.07, 4.63], "Ti84": [0.82, 1.24, 0.86], "Ti86": [0.15, 2.26, 4.07], "Ti88": [1.24, 5.89, 4.46], "Ti90": [7.92, 0.3, 3.69], "Ti92": [8.39, 3.31, 5.87], "Ti94": [3.38, 10.19, 2.9], "Ti97": [3.13, 2.56, 3.04], "Ti99": [4.47, 1.08, -0.03], "Ti106": [5.56, 7.23, 2.49], "Ti107": [6.23, 9.81, 1.04]}}, {"charge": "0", "unpaired_electrons": 2, "carriers": "on or beside the defect", "lowest_of_the_charges_tried_at_fermi_levels": "above 3.42 eV and below 3.47 eV", "formation_energy_in_hse06_ev": 4.24, "formation_energy_in_r2scan_ev": 4.75, "O_atoms_that_moved_over_1.2_angstrom_and_may_have_moved_the_defect": 2, "atoms_with_most_spin": [{"atom": "Ti87", "spin": 0.86, "from_where_the_vacancy_was_made_angstrom": 1.8, "bonds": "O at 1.94, O at 1.95, O at 2.04, O at 2.10, O at 2.16, O at 2.28 Å"}, {"atom": "Ti94", "spin": 0.86, "from_where_the_vacancy_was_made_angstrom": 3.5, "bonds": "O at 1.93, O at 1.94, O at 2.02, O at 2.07, O at 2.17, O at 2.56 Å"}], "other_minima": [{"uncorrected_energy_over_this_in_hse06_ev": -0.23, "unpaired_electrons": 2, "carriers": "some trapped elsewhere in the film"}, {"uncorrected_energy_over_this_in_hse06_ev": 0.11, "unpaired_electrons": 2, "carriers": "some trapped elsewhere in the film"}, {"uncorrected_energy_over_this_in_hse06_ev": 0.53, "unpaired_electrons": 0}, {"uncorrected_energy_over_this_in_hse06_ev": 0.82, "unpaired_electrons": 0}], "unpaired_electrons_tried_in_either_method": [0, 2], "starts": {"HSE06": 6, "r²SCAN": 25}, "largest_force_ev_per_angstrom": 0.021, "relaxed_positions_of_atoms_that_moved_over_0.15_angstrom": {"O3": [4.53, -0.82, 0.27], "O4": [3.28, 3.55, 6.83], "O5": [1.22, 2.37, 2.39], "O14": [0.47, 0.51, 4.8], "O15": [9.32, 1.45, 3.11], "O16": [7.66, 1.77, 5.3], "O18": [4.8, 2.84, 0.62], "O19": [10.06, -0.43, 0.81], "O20": [2.28, 2.15, 4.61], "O22": [0.38, 4.21, 3.63], "O24": [5.84, 11.16, 4.37], "O25": [4.59, 3.35, 3.94], "O27": [6.31, 0.92, 0.44], "O28": [2.84, 4.02, 1.85], "O35": [2.31, 8.65, 2.44], "O37": [1.52, 10.9, 2.14], "O46": [4.01, 1.38, 8.82], "O51": [2.89, 5.26, 4.9], "O52": [3.13, 10.29, 4.79], "O55": [6.76, 2.15, 2.84], "O57": [3.97, 1.1, 2.36], "O60": [7.7, 7.46, 7.87], "O63": [5.08, 8.88, 2.76], "O66": [2.53, 1.38, 0.07], "O67": [8.03, 4.14, 4.3], "O68": [10.22, 2.79, 5.63], "O69": [4.84, 1.28, 6.07], "O70": [1.42, 6.11, 2.67], "Ti72": [6.67, 4.89, 7.95], "Ti74": [1.99, 0.47, 5.57], "Ti78": [5.92, 2.11, 4.66], "Ti84": [0.82, 1.23, 0.87], "Ti86": [0.17, 2.24, 4.07], "Ti87": [3.66, 9.1, 9.04], "Ti88": [1.23, 5.91, 4.51], "Ti92": [8.46, 3.32, 5.9], "Ti94": [3.46, 10.16, 2.79], "Ti97": [3.14, 2.56, 3.05], "Ti99": [4.46, 1.07, 0.09], "Ti106": [5.6, 7.2, 2.46], "Ti107": [6.24, 9.79, 1.01]}}, {"charge": "−1", "unpaired_electrons": 3, "carriers": "some trapped elsewhere in the film", "lowest_of_the_charges_tried_at_fermi_levels": "above 3.47 eV and below 3.72 eV", "formation_energy_in_hse06_ev": 7.71, "formation_energy_in_r2scan_ev": 7.58, "correction_included_in_hse06_ev": 0.15, "atoms_with_most_spin": [{"atom": "Ti94", "spin": 0.86, "from_where_the_vacancy_was_made_angstrom": 3.4, "bonds": "O at 1.98, O at 2.02, O at 2.05, O at 2.08, O at 2.10, O at 2.15 Å"}, {"atom": "Ti101", "spin": 0.84, "from_where_the_vacancy_was_made_angstrom": 6.4, "bonds": "O at 1.97, O at 1.97, O at 2.12, O at 2.13, O at 2.15, O at 2.25, O at 2.29 Å"}, {"atom": "Ti105", "spin": 0.82, "from_where_the_vacancy_was_made_angstrom": 4.9, "bonds": "O at 1.85, O at 2.03, O at 2.06, O at 2.10, O at 2.12, O at 2.15 Å"}], "other_minima": [{"uncorrected_energy_over_this_in_hse06_ev": 0.0, "unpaired_electrons": 1}, {"uncorrected_energy_over_this_in_hse06_ev": 0.09, "unpaired_electrons": 1}, {"uncorrected_energy_over_this_in_hse06_ev": 0.23, "unpaired_electrons": 3}, {"uncorrected_energy_over_this_in_hse06_ev": 0.23, "unpaired_electrons": 1}, {"uncorrected_energy_over_this_in_hse06_ev": 0.5, "unpaired_electrons": 3}, {"uncorrected_energy_over_this_in_hse06_ev": 1.28, "unpaired_electrons": 1, "carriers": "on or beside the defect"}, {"uncorrected_energy_over_this_in_hse06_ev": 1.39, "unpaired_electrons": 3}], "unpaired_electrons_tried_in_either_method": [1, 3], "starts": {"HSE06": 9, "r²SCAN": 30}, "largest_force_ev_per_angstrom": 0.022, "relaxed_positions_of_atoms_that_moved_over_0.15_angstrom": {"O3": [4.55, -0.55, 0.76], "O10": [1.1, 9.85, 6.56], "O20": [2.01, 2.5, 4.92], "O21": [5.28, 8.34, 8.76], "O25": [4.51, 3.54, 4.03], "O27": [6.42, 1.02, 0.32], "O32": [3.61, 9.97, 7.3], "O33": [6.16, 7.89, 0.81], "O37": [1.68, 10.93, 2.03], "O42": [2.83, 7.46, 7.71], "O46": [4.13, 1.33, 8.7], "O51": [2.89, 5.51, 4.91], "O52": [3.06, 10.27, 4.79], "O57": [3.87, 1.28, 3.06], "O59": [1.38, 7.67, 5.0], "O60": [7.53, 7.46, 7.92], "O63": [5.12, 8.85, 2.81], "O66": [2.65, 1.4, 0.0], "Ti74": [1.95, 0.46, 5.56], "Ti87": [3.51, 8.75, 8.76], "Ti88": [1.1, 5.99, 4.48], "Ti90": [7.87, 0.29, 3.82], "Ti93": [9.35, 3.19, 9.19], "Ti94": [3.5, 10.26, 2.78], "Ti97": [2.96, 2.74, 3.34], "Ti98": [9.33, 8.35, 4.84], "Ti101": [1.33, 3.51, 6.81], "Ti102": [0.32, 9.02, 8.02], "Ti105": [2.67, 8.6, 5.93], "Ti106": [5.59, 7.18, 2.52], "Ti107": [6.22, 9.79, 1.15]}}, {"charge": "−2", "unpaired_electrons": 4, "carriers": "some trapped elsewhere in the film", "lowest_of_the_charges_tried_at_fermi_levels": "above 3.72 eV", "formation_energy_in_hse06_ev": 11.44, "formation_energy_in_r2scan_ev": 10.53, "correction_included_in_hse06_ev": 0.24, "atoms_with_most_spin": [{"atom": "Ti94", "spin": 0.86, "from_where_the_vacancy_was_made_angstrom": 3.5, "bonds": "O at 1.99, O at 2.02, O at 2.07, O at 2.10, O at 2.10, O at 2.11 Å"}, {"atom": "Ti101", "spin": 0.84, "from_where_the_vacancy_was_made_angstrom": 6.3, "bonds": "O at 1.97, O at 1.98, O at 2.06, O at 2.16, O at 2.18, O at 2.24, O at 2.31 Å"}, {"atom": "Ti105", "spin": 0.82, "from_where_the_vacancy_was_made_angstrom": 4.9, "bonds": "O at 1.84, O at 2.02, O at 2.05, O at 2.08, O at 2.12, O at 2.23 Å"}, {"atom": "Ti104", "spin": 0.68, "from_where_the_vacancy_was_made_angstrom": 3.2, "bonds": "O at 1.90, O at 1.91, O at 1.95, O at 1.96, O at 2.16, O at 2.70 Å"}], "other_minima": [{"uncorrected_energy_over_this_in_hse06_ev": 0.01, "unpaired_electrons": 2}, {"uncorrected_energy_over_this_in_hse06_ev": 1.7, "unpaired_electrons": 0}], "unpaired_electrons_tried_in_either_method": [0, 2, 4], "starts": {"HSE06": 3, "r²SCAN": 27}, "largest_force_ev_per_angstrom": 0.049, "relaxed_positions_of_atoms_that_moved_over_0.15_angstrom": {"O3": [4.55, -0.59, 0.77], "O9": [1.74, 9.74, 9.12], "O10": [1.09, 9.84, 6.57], "O20": [2.01, 2.53, 4.9], "O21": [5.28, 8.35, 8.78], "O23": [9.49, 9.65, 8.5], "O25": [4.5, 3.54, 4.0], "O27": [6.42, 0.96, 0.34], "O31": [7.35, 10.26, 2.39], "O32": [3.58, 10.03, 7.39], "O33": [6.13, 7.95, 0.81], "O35": [2.36, 8.66, 2.47], "O36": [0.42, 0.85, 9.59], "O37": [1.69, 10.9, 2.01], "O42": [2.83, 7.45, 7.72], "O46": [4.21, 1.45, 8.67], "O51": [2.91, 5.5, 4.88], "O52": [3.07, 10.27, 4.83], "O57": [3.88, 1.26, 3.07], "O59": [1.4, 7.65, 5.01], "O60": [7.48, 7.35, 7.95], "O63": [5.07, 8.82, 2.89], "O66": [2.67, 1.43, 0.01], "Ti74": [1.95, 0.48, 5.6], "Ti87": [3.49, 8.73, 8.79], "Ti88": [1.14, 5.97, 4.48], "Ti90": [7.87, 0.29, 3.84], "Ti93": [9.34, 3.18, 9.18], "Ti94": [3.51, 10.24, 2.81], "Ti95": [9.83, 5.98, 7.19], "Ti97": [2.94, 2.72, 3.32], "Ti98": [9.33, 8.34, 4.85], "Ti99": [4.56, 1.11, -0.09], "Ti100": [2.29, 6.09, 9.14], "Ti101": [1.35, 3.46, 6.82], "Ti102": [0.32, 9.01, 8.04], "Ti104": [2.21, 0.65, 8.85], "Ti105": [2.65, 8.61, 5.96], "Ti106": [5.58, 7.2, 2.52], "Ti107": [6.26, 9.87, 1.11]}}]}